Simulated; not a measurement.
{"formula": "Ag2SnGeS4", "space_group": "Pmn2_1", "property": "Seebeck coefficient against doping and temperature", "of": {"carriers": "electrons"}, "method": {"name": "Boltzmann equation at a constant relaxation time, on HSE06's bands with spin–orbit coupling, as our own script fitted them to its levels and r²SCAN's", "program": "The DFT code and BoltzTraP2 26.3.1", "known_error": "In our only tests with gaps over 1 eV in r²SCAN, on three oxides and TiCoSb, whose gaps reach 2.2 eV, it fell short of all 14 measured coefficients, typically by a third. Our checks add no k-points between the lines that a note describes, so a value can occasionally be off by several times what they show, above all where many bands cross near an edge, as in a supercell."}, "notes": ["Each mass is that of one parabolic band with as many electrons and the same conductivity or Seebeck coefficient.", "The values without an axis are for grains of all orientations side by side.", "While one sign of carrier conducts, the coefficient depends on how the relaxation time changes with energy, and not on its length. The second set of values has scattering in proportion to the density of states, which in doped crystals missed measurements by more, nearly always falling short, and sometimes had the wrong sign.", "Doping only moves the Fermi level in the static crystal's bands, which is crude at 10²¹ per cm³. Phonon drag and polarons are left out, and whether the crystal can be so doped or so heated isn't calculated.", "The remaining notes are on the crystal's structure and ground state.", "r²SCAN puts Cu's and Ag's filled d levels too high, so such a compound's gap is typically 0.6 to 1.1 eV too narrow, and can close."], "caution": "Some of these results are doubtful; see the notes after them.", "structure": {"cell": {"a": 9.177, "b": 6.549, "c": 6.229}, "sites": [["Ag", "4b", 0.2464, 0.2007, 0], ["Sn", "2a", 0, 0.7357, 0.0324], ["Ge", "2a", 0, 0.3385, 0.4964], ["S", "2a", 0, 0.347, 0.1324], ["S", "2a", 0, 0.663, 0.6123], ["S", "4b", 0.2037, 0.1863, 0.5945]], "relaxed_in": "r²SCAN", "starting_structure": "a calculated one from the Alexandria database"}, "values": {"net_doping_per_cm3": [1e+18, 1e+19, 1e+20, 1e+21], "seebeck_coefficient_microvolt_per_K": {"300 K": [-524, -330, -166, -78], "600 K": [-670, -473, -286, -135], "900 K": [-739, -541, -346, -167]}, "seebeck_coefficient_with_scattering_by_density_of_states_microvolt_per_K": {"300 K": [-449, -254, -80, -22], "600 K": [-557, -360, -173, -64], "900 K": [-638, -440, -249, -110]}, "seebeck_coefficient_by_axis_microvolt_per_K": {"a": {"300 K": [-534, -340, -185, -98], "600 K": [-704, -507, -319, -159], "900 K": [-768, -570, -374, -186]}, "b": {"300 K": [-512, -317, -151, -72], "600 K": [-648, -451, -264, -118], "900 K": [-720, -522, -328, -154]}, "c": {"300 K": [-522, -327, -159, -59], "600 K": [-648, -450, -262, -109], "900 K": [-713, -515, -320, -143]}}, "conductivity_over_relaxation_time_1e18_per_ohm_m_s": {"300 K": [0.041, 0.4, 3.8, 30], "600 K": [0.034, 0.34, 3.3, 27], "900 K": [0.029, 0.29, 2.8, 25]}, "conductivity_over_relaxation_time_by_axis_1e18_per_ohm_m_s": {"a": {"300 K": [0.04, 0.4, 3.9, 41], "600 K": [0.04, 0.4, 4.0, 41], "900 K": [0.04, 0.4, 4.0, 40]}, "b": {"300 K": [0.02, 0.2, 1.8, 11], "600 K": [0.014, 0.14, 1.3, 10], "900 K": [0.011, 0.11, 1.1, 8.8]}, "c": {"300 K": [0.062, 0.62, 5.8, 37], "600 K": [0.047, 0.47, 4.4, 32], "900 K": [0.035, 0.35, 3.4, 27]}}, "fermi_level_above_the_conduction_band_bottom_eV": {"300 K": [-0.09, -0.03, 0.05, 0.18], "600 K": [-0.25, -0.13, 0.0, 0.16], "900 K": [-0.45, -0.27, -0.09, 0.13]}, "conductivity_mass_in_electron_masses": {"300 K": [0.69, 0.7, 0.74, 0.95], "600 K": [0.84, 0.84, 0.87, 1.0], "900 K": [0.98, 0.98, 1.0, 1.1]}, "seebeck_mass_in_electron_masses": {"300 K": [1.3, 1.3, 1.5, 2.7], "600 K": [2.0, 2.0, 2.1, 2.6], "900 K": [2.2, 2.2, 2.3, 2.4]}, "highest_power_factor_over_relaxation_time_1e10_W_per_m_K2_s": {"300 K": 19, "600 K": 50, "900 K": 70}, "doping_at_that_power_factor_per_cm3": {"300 K": 7e+20, "600 K": 1e+21, "900 K": 1e+21}, "seebeck_coefficient_at_that_power_factor_microvolt_per_K": {"300 K": -91, "600 K": -135, "900 K": -167}, "with_a_coefficient_of_at_least_100_microvolt_per_K": {"highest_power_factor_over_relaxation_time_1e10_W_per_m_K2_s": {"300 K": 18}, "doping_at_that_power_factor_per_cm3": {"300 K": 5e+20}, "seebeck_coefficient_at_that_power_factor_microvolt_per_K": {"300 K": -101}}, "gap_of_these_bands_eV": 2.17}, "ground_state": {"method": "r²SCAN", "program": "dft", "energy_above_hull_meV_per_atom": 11, "magnetic_order": "none"}, "notes_on_the_results": {"notes": ["The bands are r²SCAN's, corrected by a fit to HSE06's own levels at 38 k-points. Near the edges the fit misses a point that is left out of it by about 4 meV, on average.", "The bands have a gap of 2.17 eV, against a gap of 1.75 eV in r²SCAN with spin–orbit coupling.", "Within 0.3 eV of their bottom, the conduction bands have minima at a point near k = (0, 0.48, 0.37) (2 valleys), at a point near k = (0.5, 0.23, 0.27) (4 valleys, in one spin–orbit branch, 0.10 eV higher), at the zone-boundary point k = (0, 0.5, 0) (one valley, 0.13 eV higher), at a point near k = (0.5, 0.22, 0.27) (4 valleys, in one spin–orbit branch, 0.14 eV higher) and further off at other points. Here k is in the reciprocal axes of the conventional cell. Valleys with a barrier of under 15 meV between them count as one. Where the coupling parts the spins, a valley that is named for a point may lie beside it. Where two bands cross, the interpolation can make the crossing look like a valley.", "The sums count the calculated bands' states within 1.2 eV of the band edges, with BoltzTraP2's limit on the Fermi function's argument (fd._FD_XMAX) set to 60. For the second set, our script finds the mean squared velocity at each energy in bins of 0.005 meV, on up to eight randomly shifted k-meshes.", "BoltzTraP2 interpolated the bands from 2,095 k-points that symmetry leaves distinct, and misses further points near the edges by about 1 meV. The crystal's lattice planes lie up to 9.2 Å apart, so each k-point near a band edge was put on a line of 12 across the zone, at right angles to those planes. As a check, the sums were repeated with lines of half as many, and with a Fourier series that is smoother from one line to the next, each time with other random shifts. That changes the given tables of Seebeck coefficients and conductivities by 1% or less, with a coefficient's size taken as at least 86 μV/K and at most 500.", "The highest power factor is sought among the dopings of 10¹⁷ to 10²¹ per cm³ that give the coefficient the carriers' own sign, and leave the Fermi level within 0.5 eV of the gap. At 600 and 900 K it is still rising at one of those limits. At 300 K its coefficient is under 100 μV/K in size, so the carriers' own conduction of heat would leave a poor thermoelectric."]}, "run_times": {"this_property": ["r²SCAN+SOC single point with band energies, 13 runs (16 atoms, 24 k-points): from 12 s (bands at 4 k-points) to 2.5 min (bands at 84 k-points) on 16 vCPUs, summing to 16 min.", "Gaussian-process model of a hybrid's correction to the bands, 3 runs: 9 to 10 s each on 4 vCPUs (Intel Xeon), summing to 28 s.", "HSE06+SOC single point with band energies, 5 runs (16 atoms, 18 k-points, bands at 6 k-points, light settings): 2.0 to 6.1 min each on 32 vCPUs (Intel Xeon), summing to 18 min.", "r²SCAN+SOC single point with band energies, 19 runs (16 atoms, 24 k-points): from 91 s to 3.0 min (both of those: bands at 83 k-points) on 16 vCPUs (Intel Xeon), summing to 41 min.", "BoltzTraP2, band interpolation and Boltzmann transport, 3 runs (16 atoms, 26 bands): from 49 s to 75 s (both of those: 2,095 irreducible k-points) on 4 vCPUs (AMD EPYC), summing to 3.2 min.", "BoltzTraP2, band interpolation and search for valleys (16 atoms, 26 bands, 530 irreducible k-points): 11 s on 4 vCPUs (AMD EPYC).", "Together these used 25 vCPU-hours."]}}